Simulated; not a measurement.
{"formula": "Sr3(BO3)2", "space_group": "C2/m", "property": "Bader charges", "method": {"name": "r²SCAN, with Bader's analysis of the density", "program": "our DFT code", "known_error": "In our tests on over 100 crystals, our DFT code's and VASP's mean charges of an element differed by 0.01 e in the median, and by about 0.3 e at most, in perchlorates, where our DFT code's match a calculation with all the electrons."}, "notes": ["A Bader charge is not an oxidation state: in a salt it's usually smaller, and in an alloy it also counts how the atoms share the space.", "Our own script averages the atoms' charges, and gives any maximum of the density on a bond between two like atoms of a non-metal or metalloid to those atoms.", "The remaining notes are on the crystal's structure and ground state.", "The gap in r²SCAN is typically 20 to 30% too narrow, by our tests."], "structure": {"cell": {"a": 9.353, "b": 5.327, "c": 6.67, "beta": 118}, "sites": [["Sr", "2a", 0, 0, 0], ["Sr", "4i", 0.2002, 0, 0.6754], ["B", "4i", 0.4618, 0, 0.2626], ["O", "4i", 0.296, 0, 0.1441], ["O", "8j", 0.049, 0.277, 0.3173]], "relaxed_in": "r²SCAN", "starting_structure": "a calculated one from the Alexandria database"}, "values": {"mean_charges_e": {"Sr": 1.63, "B": 2.39, "O": -1.61}, "mean_basin_volumes_Å3": {"Sr": 16.6, "B": 1.6, "O": 15.6}}, "ground_state": {"method": "r²SCAN", "program": "our DFT code", "energy_above_hull_meV_per_atom": 49, "magnetic_order": "none"}, "notes_on_the_results": {"notes": ["The remaining notes are on the crystal's structure and ground state.", "The crystal lies 49 meV per atom above another structure of this formula, a measured one (COD 1100067) in space group R-3c."]}, "run_times": {"this_property": ["Our DFT code, r²SCAN single point with Bader charges (11 atoms, 240 k-points): 19 s on 4 vCPUs (AMD EPYC)."]}}